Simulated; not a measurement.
{"formula": "HgZnS2", "space_group": "Cm", "property": "lattice thermal conductivity", "of": {"temperature_K": 600}, "method": {"name": "the phonons' Boltzmann equation with three-phonon, four-phonon and isotope scattering, and wave-like tunnelling between branches, on forces from r²SCAN", "program": "The DFT code, phono3py 4.13 and FourPhonon 1.3, with our own scripts for the force constants", "known_error": "In our tests near 300 K, some in PBEsol, crystals that were too anharmonic for this method or had imaginary modes came out at 0.3 to 4 times the measured value."}, "notes": ["Hg and Zn are ordered here on sites with like surroundings, over which a real sample may mix them at random. The conductivity is the ordered model's. Scattering by disorder is left out, so the disordered alloy's may be several times lower, above all where it mixes unlike masses.", "An element's sites are numbered in the order in which the structure lists them.", "Wavevectors q are in the reciprocal axes of the conventional cell.", "The values leave out spin–orbit coupling."], "caution": "Some of these results are doubtful; see the notes after them.", "structure": {"cell": {"a": 13.21, "b": 3.96, "c": 6.98, "beta": 99.4}, "sites": [["Hg", "2a", 0, 0, 0], ["Hg", "2a", 0.2428, 0, 0.7271], ["Zn", "2a", 0.4916, 0, 0.4785], ["Zn", "2a", 0.7483, 0, 0.2392], ["S", "2a", 0.1968, 0, 0.0686], ["S", "2a", 0.4386, 0, 0.7799], ["S", "2a", 0.6703, 0, 0.5165], ["S", "2a", 0.9279, 0, 0.317]], "relaxed_in": "r²SCAN", "starting_structure": "a calculated one from the Alexandria database"}, "values": {"conductivity_W_per_m_K": null}, "ground_state": {"method": "r²SCAN", "program": "dft", "energy_above_hull_meV_per_atom": 29, "magnetic_order": "none"}, "notes_on_the_results": {"notes": ["The conductivity isn't settled, since in displacements as large as thermal motion's at 600 K the cubic forces are 34.5% of the harmonic ones, and we trust force constants of the lattice at rest only up to 30%. The fitted force constants give no imaginary phonon.", "Its phonons' widths are on average 9.6% of their frequencies, where we trust this perturbation theory only up to 8%. Without four-phonon scattering, whose calculated rates are unsure once they are so high, the mean width would be 5.4%. The solution itself came to 0.65 W/(m K), as a mean over directions. That and the figures below may be far off, and count as no values. In our tests, crystals that were too anharmonic mostly came out at 0.4 to 0.9 times their measured conductivities, but CuI at 4 times. The force constants were fitted to the forces in 178 randomly displaced supercells, with Born charges found by perturbation theory with r²SCAN.", "By direction, the solution came to 0.58 W/(m K) along a, 0.89 along b and 0.47 along c.", "The heat capacity is 1.80 MJ/(m³ K). In displacements as large as classical thermal motion's, the cubic forces are 35% of the harmonic ones. The strongest bonds set that figure, which says little of a loosely held atom. Over all the modes, most of which carry little heat, the phonons' widths are on average 9.6% of their frequencies, and would be 5.4% without four-phonon scattering. Four-phonon collisions make 39% of the scattering of those that carry the heat.", "Half of the heat is carried by phonons below 50 cm⁻¹, and nine tenths below 130, in a spectrum that reaches 328 and whose widest gap runs from 174 to 202. Half is carried by free paths of over 3.9 nm, in modes that hold 1.4% of the heat capacity. Half is carried by phonons that are faster than 1.8 km/s, and half by those that live longer than 1.9 ps. These medians follow whichever modes still carry the heat, so more scattering can raise them.", "By frequency, in steps of 20 cm⁻¹ from zero, the shares of the heat are 27, 19, 8, 10, 15, 9, 4, 3 and 1%, with 5% above 180. By branch, counted from the lowest at each wavevector, the first 6 carry 16, 17, 3, 11, 4 and 2%, and the other 18 together 48%.", "These are the 8 modes with the largest shares of the heat on this mesh of 1,350 wavevectors, each with its number of equivalent wavevectors, its frequency, speed and lifetime, and their joint share: branch 4 at q = (1/5, 0, 0), ×2, 23 cm⁻¹, 4.0 km/s, 17 ps, 3.5%; branch 2 at q = (1/5, 0, 0), ×2, 9 cm⁻¹, 1.8 km/s, 64 ps, 2.5%; branch 1 at q = (0, 0, 1/9), ×2, 10 cm⁻¹, 1.9 km/s, 49 ps, 2.2%; branch 2 at q = (0, 1/15, 1/9), ×4, 14 cm⁻¹, 2.6 km/s, 14 ps, 2.2%; branch 1 at q = (1/5, 1/15, 0), ×4, 12 cm⁻¹, 1.9 km/s, 26 ps, 2.2%; branch 1 at q = (1/5, 0, 0), ×2, 8 cm⁻¹, 1.6 km/s, 56 ps, 1.9%; branch 2 at q = (1/5, 0, −1/9), ×2, 14 cm⁻¹, 2.9 km/s, 18 ps, 1.9%; branch 4 at q = (1/5, 0, −1/9), ×2, 28 cm⁻¹, 3.9 km/s, 9.1 ps, 1.7%. The modes nearest Γ also stand for the longer waves that the mesh misses, so their shares, and those of the lowest frequencies, depend on the mesh. The four-phonon rates are sampled at random, so the lifetime and share of a mode that is scattered mostly that way can be far off.", "It would be 76% higher without four-phonon scattering, 1% higher with one isotope of each element, and 1% lower by relaxation times, which treat every collision as resisting the flow. Tunnelling between modes gives 27% of it, or 0.17 W/(m K), which is left out of the shares of the heat above. Our own correction for the longest sound waves, which phono3py's mesh samples poorly, gives 9% of the conductivity. In grains of 100 nm, whose walls scatter every phonon, it is 0.57 W/(m K), or 88% as much. Of the heat in those grains, tunnelling aside, half is carried below 69 cm⁻¹ and nine tenths below 135, and the lowest three branches carry 30%. With the bulk crystal's tunnelling, the conductivity within such a grain is 0.49 W/(m K) along a, 0.84 along b and 0.41 along c. Tunnelling isn't calculated again for the mean values without four-phonon scattering, with one isotope of each element and in grains, but is held at 0.17 W/(m K).", "By the fitted force constants, the lowest optical mode at Γ is 21 cm⁻¹, moving the atoms mostly along b, with 94% of its kinetic energy on Hg (49% on Hg1 and 45% on Hg2); and the lowest mode of the waves that double the cell, at the zone-boundary point q = (1, 0, 0), is 20 cm⁻¹, moving the atoms mostly along b, with 92% of its kinetic energy on Hg (62% on Hg2 and 31% on Hg1). Under 40 cm⁻¹ the fit can be off by tens of cm⁻¹, and can hide a weak instability.", "At 600 K its phonons are strongly damped. Heat then also shifts their frequencies, which is left out, and can change the value by a third or more.", "A separate calculation of its harmonic spectrum, by frozen waves, found no imaginary mode at its own wavevectors.", "The remaining notes are on the crystal's structure and ground state.", "Without spin–orbit coupling, a narrow gap in r²SCAN of a compound of Sb, Te, Hg or Tl can be too wide as well as too narrow."]}, "run_times": {"this_property": ["Drawing of randomly displaced supercells: 1 s on 4 vCPUs (Intel Xeon).", "r²SCAN single point, 86 runs: from 9 s (40 atoms, 2×2×2 k-mesh) to 30 s (40 atoms, 3×3×3 k-mesh) on 16 vCPUs (AMD EPYC), summing to 18 min.", "r²SCAN single point, 96 runs: from 10 s (32 atoms, 2×2×2 k-mesh) to 28 s (32 atoms, 12 k-points) on 4 vCPUs (AMD EPYC), summing to 28 min.", "r²SCAN DFPT permittivity and Born charges with their ground state (8 atoms, 128 k-points, further k-points of its own for the field's response): 41 s on 16 vCPUs (AMD EPYC).", "phono3py and FourPhonon, phonon Boltzmann transport with three-phonon scattering and randomly sampled four-phonon processes, after a fit of force constants to given forces (8 atoms, 1,350 three-phonon q-points): 5.0 min on 16 vCPUs (Intel Xeon).", "Together these used 8.1 vCPU-hours."]}}